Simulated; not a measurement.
{"fragment": "AlF2", "formula": "AlF2", "face": "Al₃Ti(110)", "about": "Part of a network of reactions for the thermal atomic layer deposition of Al3Ti on itself. The slab was cut from the crystal at rev-vdW-DF2's lattice (a = 3.833, c = 8.610 Å), and is 8.1 Å thick, with its lowest 57% of atoms held and Al outermost. In rev-vdW-DF2 it had the lowest surface energy of 23 endings of 9 low-index faces that aren't polar, each in its smallest cell, at chemical potentials midway between those of the film's equilibria with its two neighbouring solids. In rev-vdW-DF2's tests of this slab with Cl, CO and an adatom, a finer k-mesh than the energies' moved an energy of adsorption by up to 0.03 eV (1.9%), a wider cell (where the site was the same) by 0.007 eV (0.5%), and more held layers by 0.07 eV (4.5%), where the percentages are of those energies' mean size.", "method": "Plane-wave PAW DFT. rev-vdW-DF2 made the structures and vibrations, from starts that learned potentials proposed, and r²SCAN+rVV10, optB88-vdW and RPBE are single points on those structures. optB88-vdW is close kin to rev-vdW-DF2, so their agreement shows little, and RPBE has no dispersion, so it binds large fragments too weakly. A star marks what is adsorbed. Each fragment is alone in its cell on a clean face, where a film that grows is crowded and rough. Energies are electronic, with no zero-point energy unless they say so. The slab is Al66Ti18, with its lowest 48 atoms held, in a cell of 1.40 nm² by 25 Å, with a dipole correction. Its k-mesh is 2×2 shifted for structures and 3×3 shifted for energies, which are extrapolated from a Gaussian smearing of 0.2 eV. Each energy had a search for lower electronic states. rev-vdW-DF2's also tested for a magnet, and the other methods have spin only where it found one. Free molecules and solids were relaxed in rev-vdW-DF2 too, in cells and meshes of their own, and each method has one cutoff for them and the slab. Atoms count as bonded within 1.22 times the sum of their covalent radii plus 0.1 Å, and hollows of different stacking aren't told apart. Wavenumbers are with the slab held still, so by the reduced mass the stretch of a bond to one of its atoms is too low, by up to about half where that atom is much the lighter.", "search": "The learned potential PET-MAD relaxed 112 starts, which were made by docking it at random sites. It then tried 64 changes to the lowest. Another learned potential relaxed 144 more starts. DFT relaxed 3 of the proposed structures.", "known_errors": ["Against 9 binding energies of H, O and small molecules on Ru, Rh and Ir, derived from measurements, the mean absolute error was 0.33 eV (29% of the mean size) in rev-vdW-DF2, 0.49 (43%) in r²SCAN+rVV10, 0.33 (29%) in optB88-vdW and 0.29 (25%) in RPBE. In rev-vdW-DF2, all of them were too strong. RPBE's error is mostly that of NH₃ and two alkanes, which it binds too weakly or not at all. In rev-vdW-DF2, 7 differences between them of over 0.2 eV (0.61 on average) were 25% off, and 100% had the right sign. So rev-vdW-DF2 missed our pass mark (0.2 eV and 25%, with differences under 50% off and 85% right in sign). Trends between faces are barely tested. No measured case had a halogen, a precursor or a large ligand, or was on Mo or a compound.", "In all 26 whole reactions that were checked against tabulated enthalpies (of metal halides, carbonyls and RuO₄), all four methods put the way from the gaseous precursor to the film too far uphill, by a mean 1.6 to 1.9 eV a molecule (47% to 57% of the mean size). Their spread doesn't show this error, and how it's shared among the steps is unknown.", "A random 75 early fragments were searched again, about three times as hard and from another seed. In rev-vdW-DF2 that found a state over 0.1 eV lower (3% of a mean formation energy) in 6 of them, by at most 0.8 eV. The larger ones among them had had about 50 to 65 starts on PET-MAD, where later ones have 112."], "first_starts_that_became_something_else_on_PET-MAD": {"AlF* + F*": 3}, "formation_energy_eV": {"reaction": "Al(solid) + 2 HF(g) → AlF2* + H2(g)", "rev-vdW-DF2": -3.84, "r²SCAN+rVV10": -4.04, "optB88-vdW": -4.08, "RPBE": -3.35, "range": "0.73 eV, 19% of their mean size (0.24 eV without RPBE)", "signs": "agree"}, "in_rev-vdW-DF2": {"bonded": "Al to 4 Al and 1 Ti; F to 1 Al", "bonds_to_the_slab_Å": {"Al1–Ti(s)": [2.63], "Al1–Al(s)": [2.77, 2.9, 2.96, 3.11], "F2–Al(s)": [1.91]}, "own_bonds_Å": {"Al1–F2": 1.84, "Al1–F3": 1.67}, "bader_charge_e": -0.67, "bader_charges_e": {"Al1": 1.18, "F2": -0.97, "F3": -0.88}, "work_function_eV": {"clean": 4.3, "with_it": 4.71}, "d_band_centre_of_the_bonded_atoms_when_clean_eV": 1.23, "largest_move_of_a_slab_atom_Å": 0.16, "poses_and_their_eV_above_it_on_the_structures_mesh": [["Al to 4 Al and 1 Ti; F to 1 Al", 0.0], ["Al to 4 Al and 1 Ti; F to 1 Al (×2)", 0.25], ["Al to 4 Al and 1 Ti; F to 1 Al (×2)", 0.45]], "structure_Å": "Al1 0.00 0.00 1.36; F2 1.12 -1.38 1.86; F3 -0.57 0.56 2.83; Ti(s) -0.14 0.14 -1.26; Al(s) 1.25 2.30 -0.02; Al(s) -1.52 -2.02 -0.06; Al(s) -1.52 2.32 -0.04; Al(s) 1.32 -2.09 0.11"}, "run_times": ["a search for a fragment's poses with the learned potential PET-MAD (87 atoms): 295 s on 16 vCPUs (AMD EPYC).", "relaxations with a learned potential, and not DFT (87 atoms): 21 s on one shared H100.", "rev-vdW-DF2 relaxation of a slab, 4 runs (84 to 87 atoms): 22 to 60 s each on 16 vCPUs (AMD EPYC, Intel Xeon).", "rev-vdW-DF2 single point on a slab, with a search for lower electronic states, 3 runs (84 to 87 atoms): 16 to 241 s each on 16 vCPUs (AMD EPYC, Intel Xeon).", "r²SCAN+rVV10 single point on a slab, with a search for lower electronic states, 2 runs (84 to 87 atoms): 87 to 119 s each on 16 vCPUs (AMD EPYC).", "optB88-vdW single point on a slab, with a search for lower electronic states, 2 runs (84 to 87 atoms): 23 to 49 s each on 16 vCPUs (AMD EPYC, Intel Xeon).", "RPBE single point on a slab, with a search for lower electronic states, 2 runs (84 to 87 atoms): 21 s each on 16 vCPUs (AMD EPYC).", "rev-vdW-DF2 force constants of an adsorbate by finite differences in the DFT code (87 atoms): 269 s on 16 vCPUs (AMD EPYC)."]}